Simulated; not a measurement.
{"formula": "SrTiO3", "space_group": "Pm-3m", "property": "Seebeck coefficient against doping and temperature", "of": {"carriers": "holes"}, "method": {"name": "Boltzmann equation at a constant relaxation time, on HSE06's bands with spin–orbit coupling, as our own script fitted them to its levels and r²SCAN's", "program": "The DFT code and BoltzTraP2 26.3.1", "known_error": "In our only tests with gaps over 1 eV in r²SCAN, on three oxides and TiCoSb, whose gaps reach 2.2 eV, it fell short of all 14 measured coefficients, typically by a third."}, "notes": ["BoltzTraP2 interpolated the bands from 165 k-points that symmetry leaves distinct, and misses further points near the edges by about 1 meV.", "Each mass is that of one parabolic band with as many holes and the same conductivity or Seebeck coefficient.", "While one sign of carrier conducts, the coefficient depends on how the relaxation time changes with energy, and not on its length. The second set of values has scattering in proportion to the density of states, which in doped crystals missed measurements by more, nearly always falling short, and sometimes had the wrong sign.", "Doping only moves the Fermi level in the static crystal's bands, which is crude at 10²¹ per cm³. Phonon drag and polarons are left out, and whether the crystal can be so doped or so heated isn't calculated.", "The remaining notes are on the crystal's structure and ground state.", "The gap in r²SCAN is typically 20 to 30% too narrow, by our tests."], "caution": "Some of these results are doubtful; see the notes after them.", "structure": {"cell": {"a": 3.907}, "sites": [["Sr", "1a", 0, 0, 0], ["Ti", "1b", 0.5, 0.5, 0.5], ["O", "3c", 0, 0.5, 0.5]], "relaxed_in": "r²SCAN", "starting_structure": "a measured one from the Crystallography Open Database"}, "values": {"net_doping_per_cm3": [1e+18, 1e+19, 1e+20, 1e+21], "seebeck_coefficient_microvolt_per_K": {"300 K": [708, 510, 316, 142], "600 K": [797, 599, 401, 209], "900 K": [840, 642, 444, 248]}, "seebeck_coefficient_with_scattering_by_density_of_states_microvolt_per_K": {"300 K": [630, 433, 245, 104], "600 K": [753, 555, 360, 182], "900 K": [811, 613, 416, 226]}, "conductivity_over_relaxation_time_1e18_per_ohm_m_s": {"300 K": [0.016, 0.16, 1.6, 16], "600 K": [0.016, 0.16, 1.6, 16], "900 K": [0.015, 0.15, 1.5, 15]}, "fermi_level_below_the_valence_band_top_eV": {"300 K": [-0.14, -0.08, -0.02, 0.07], "600 K": [-0.34, -0.22, -0.1, 0.03], "900 K": [-0.56, -0.39, -0.2, -0.01]}, "conductivity_mass_in_electron_masses": {"300 K": [1.8, 1.8, 1.8, 1.8], "600 K": [1.8, 1.8, 1.8, 1.8], "900 K": [1.8, 1.8, 1.8, 1.8]}, "seebeck_mass_in_electron_masses": {"300 K": [5.3, 5.3, 5.4, 5.7], "600 K": [5.3, 5.3, 5.3, 5.2], "900 K": [4.9, 4.9, 4.9, 4.8]}, "highest_power_factor_over_relaxation_time_1e10_W_per_m_K2_s": {"300 K": 32, "600 K": 68, "900 K": 94}, "doping_at_that_power_factor_per_cm3": {"300 K": 1e+21, "600 K": 1e+21, "900 K": 1e+21}, "seebeck_coefficient_at_that_power_factor_microvolt_per_K": {"300 K": 142, "600 K": 209, "900 K": 248}, "gap_of_these_bands_eV": 3.32}, "ground_state": {"method": "r²SCAN", "program": "dft", "energy_above_hull_meV_per_atom": 0, "magnetic_order": "none"}, "notes_on_the_results": {"notes": ["The bands are r²SCAN's, corrected by a fit to HSE06's own levels at 58 k-points. Near the edges the fit misses a point that is left out of it by about 1 meV, on average.", "The bands have a gap of 3.32 eV, against a gap of 2.24 eV in r²SCAN with spin–orbit coupling.", "Within 0.3 eV of their top, the valence bands have maxima at R (one valley, shared by 2 bands) and at R (one valley, 0.02 eV lower). Valleys with a barrier of under 15 meV between them count as one.", "The highest power factor is sought among the dopings of 10¹⁷ to 10²¹ per cm³ that give the coefficient the carriers' own sign, and leave the Fermi level within 0.5 eV of the gap. At 300, 600 and 900 K it is still rising at one of those limits."]}, "run_times": {"this_property": ["r²SCAN+SOC single point with band energies, 5 runs (5 atoms, 128 k-points): from 7 s (bands at 2 k-points) to 37 s (bands at 124 k-points) on 4 vCPUs, summing to 95 s.", "Gaussian-process model of a hybrid's correction to the bands, 3 runs: 1 to 2 s each on 4 vCPUs (AMD EPYC), summing to 5 s.", "HSE06+SOC single point with band energies, 2 runs (5 atoms, 5×5×5 k-mesh, light settings): 2.8 min (bands at 20 k-points) and 3.5 min (bands at 28 k-points) on 16 vCPUs.", "BoltzTraP2, band interpolation and Boltzmann transport (5 atoms, 7 bands, 165 irreducible k-points): 6 s on 4 vCPUs (AMD EPYC).", "BoltzTraP2, band interpolation and search for valleys (5 atoms, 7 bands, 165 irreducible k-points): 3 s on 4 vCPUs (AMD EPYC).", "Together these used 1.8 vCPU-hours."]}}